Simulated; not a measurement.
{"formula": "InRuO4", "space_group": "P2/c", "property": "band gap and magnetic moments under pressure", "method": {"name": "r²SCAN, from cells of slightly less and more volume with the shape and atoms relaxed, at 0 K", "program": "dft", "known_error": "In our tests of r²SCAN on nine mostly stiff crystals without moments, the gap's dE/d ln V was on average 1.0 eV from the measured one and its dE/dP 7 meV per GPa, though a soft crystal's error per GPa can be many times that, and those tests say nothing of a magnet's slopes."}, "notes": ["The remaining notes are on the crystal's structure and ground state.", "r²SCAN can choose the wrong magnetic order, or give one to a crystal that really has none."], "caution": "Some of these results are doubtful; see the notes after them.", "structure": {"cell": {"a": 4.688, "b": 5.74, "c": 5.197, "beta": 92.83}, "sites": [["In", "2e", 0, 0.1725, 0.25], ["Ru", "2f", 0.5, 0.6535, 0.25], ["O", "4g", 0.2465, 0.1241, 0.6017], ["O", "4g", 0.2838, 0.3986, 0.0581]], "relaxed_in": "r²SCAN", "starting_structure": "a calculated one from the Open Quantum Materials Database"}, "values": {"gap_slope_with_pressure_meV_per_GPa": 2.4, "gap_slope_with_log_volume_eV": -0.45, "least_direct_gap_slope_with_log_volume_eV": -0.7, "log_moment_slope_with_log_volume": 0.21, "hydrostatic_bulk_modulus_GPa": 187}, "ground_state": {"method": "r²SCAN", "program": "dft", "energy_above_hull_meV_per_atom": 0, "band_gap_eV": 0.91, "magnetic_order": "antiferromagnetic"}, "notes_on_the_results": {"notes": ["With 2% less and more volume (steps of 0.02 in ln V), and the shape and atoms relaxed, in the same magnetic order, the pressure changes by +3.90 and −3.56 GPa, which is a bulk modulus of 187 GPa. Each 1% of volume changes a by 0.40%, b by 0.39% and c by 0.22%, and the angles too.", "The r²SCAN gap changes by +9 meV when squeezed and by −9 meV when stretched, so dE/d ln V is −0.45 eV and dE/dP is 2.4 meV per GPa.", "The least direct gap changes by +15 meV when squeezed and by −13 meV when stretched, so its dE/d ln V is −0.70 eV and its dE/dP is 3.8 meV per GPa.", "The integral of the spin density's size, which is 0.44 μB per atom, changes by −0.43% when squeezed and by +0.40% when stretched, so d ln m/d ln V is 0.21.", "A slope of under 1 eV in the volume is within the method's error, so even its sign is unsure.", "The remaining notes are on the crystal's structure and ground state.", "Without a U, the gap in r²SCAN of a compound with moments on an open d shell can be several times too narrow.", "The ground state leaves out spin–orbit coupling, which is strong on Ru, and can change or remove the moments, and with them the order and any gap."]}, "run_times": {"this_property": ["r²SCAN relaxation in a fixed cell, 7 runs (12 atoms, 280 k-points, spin-polarised): from 19 s (1 step) to 43 s (5 steps) on 16 vCPUs, summing to 3.4 min.", "r²SCAN single point with band energies, 3 runs (12 atoms, 280 k-points, spin-polarised): from 19 s (bands at 78 k-points) to 22 s (bands at 100 k-points) on 16 vCPUs (AMD EPYC), summing to 63 s.", "Together these used 71 vCPU-minutes."]}}